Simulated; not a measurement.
{"formula": "Mg3Au4Sn", "space_group": "Im-3m", "property": "Mössbauer parameters", "of": {"nucleus": "119Sn"}, "method": {"name": "r²SCAN", "program": "dft", "known_error": "In our tests its isomer shifts missed 27 measured ones by 0.12 mm/s on average, and its splittings were typically a quarter off, and too large for tin(II)."}, "notes": ["The parameters are for atoms at rest. Velocities are for the γ ray of 23.87 keV.", "The isomer shift is against CaSnO₃ or SnO₂, from the density at the nucleus by a straight line that is fitted to the measured shifts of 27 sites. How well it ranks similar crystals hasn't been tested.", "The values leave out spin–orbit coupling."], "values": {"sites": {"Sn": {"isomer_shift_mm_per_s": 2.0, "quadrupole_splitting_mm_per_s": 0}}}, "structure": {"cell": {"a": 6.661}, "sites": [["Mg", "6b", 0, 0.5, 0.5], ["Au", "8c", 0.25, 0.25, 0.25], ["Sn", "2a", 0, 0, 0]], "relaxed_in": "r²SCAN", "starting_structure": "a calculated one from the Alexandria database"}, "ground_state": {"method": "r²SCAN", "program": "dft", "energy_above_hull_meV_per_atom": 86, "magnetic_order": "none"}, "notes_on_the_results": {"notes": ["By Löwdin's projections, Sn's valence shell holds 1.67 s and 3.23 p electrons. These counts move charge from anions to cations, so they compare only between sites with like neighbours, and to about 0.03 electron. In a few test crystals an s electron was worth about +3.6 mm/s of shift, and a p electron −0.4."]}, "run_times": {"this_property": ["r²SCAN single point with electric field gradients, 2 runs (8 atoms): 12 s (11×11×11 k-mesh) and 19 s (14×14×14 k-mesh) on 4 vCPUs (AMD EPYC).", "r²SCAN single point (8 atoms, 9×9×9 k-mesh): 11 s on 4 vCPUs (AMD EPYC).", "Together these used 2.8 vCPU-minutes."]}}